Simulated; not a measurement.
{"formula": "La2Pd3P", "space_group": "Fmmm", "property": "electric field gradients and quadrupole couplings", "method": {"name": "r²SCAN", "program": "dft", "known_error": "In our tests on 74 crystals, 83 quadrupole couplings of various elements lay typically 10% from the measured ones, and within 25% four times in five, though small ones can be far off."}, "notes": ["The gradients are for atoms at rest. Vzz is the tensor's principal value of largest size. A coupling is the size of eQVzz/h, for the isotope's tabulated quadrupole moment Q (Stone, IAEA, INDC(NDS)-0833, 2021). A site's number counts its element's sites in the structure's order."], "caution": "Some of these results are doubtful; see the notes after them.", "structure": {"cell": {"a": 7.894, "b": 8.712, "c": 15.327}, "sites": [["La", "8f", 0.25, 0.25, 0.25], ["La", "8g", 0.2486, 0, 0], ["Pd", "8i", 0, 0, 0.1776], ["Pd", "16m", 0, 0.2365, 0.4126], ["P", "8i", 0, 0, 0.3338]], "relaxed_in": "r²SCAN", "starting_structure": "a calculated one from the Alexandria database"}, "values": {"sites": {"La1": {"Vzz_1e21_V_per_m2": 3.5, "asymmetry": 0.48, "Vzz_axis": "along c", "isotope": "139La", "quadrupole_coupling_size_MHz": 17.4, "highest_NQR_line_MHz": 3.64}, "La2": {"Vzz_1e21_V_per_m2": -5.9, "asymmetry": 0.99, "isotope": "139La", "quadrupole_coupling_size_MHz": 29.4, "highest_NQR_line_MHz": 5.64}, "Pd1": {"Vzz_1e21_V_per_m2": null}, "Pd2": {"Vzz_1e21_V_per_m2": null}, "P": {"Vzz_1e21_V_per_m2": -3.04, "asymmetry": 0.05}}}, "ground_state": {"method": "r²SCAN", "program": "dft", "energy_above_hull_meV_per_atom": 83, "magnetic_order": "none"}, "notes_on_the_results": {"notes": ["In 10²¹ V/m², Vzz comes out as −13.6 (asymmetry 0.85) at Pd1 and +14.7 (asymmetry 0.88) at Pd2. That isn't given as a value, since it's what is left of large parts that cancel, on which our codes have disagreed.", "At P, a coarser mesh of k-points may change the gradient by up to a quarter, or by 0.04 × 10²¹ V/m² where it is small.", "Where the asymmetry is near 1, Vzz's sign and axis say little."]}, "run_times": {"this_property": ["r²SCAN single point with electric field gradients, 2 runs (12 atoms): 10 s (400 k-points) and 26 s (720 k-points) on 16 vCPUs."]}}